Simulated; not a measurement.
{"formula": "Ni8RuS8", "space_group": "Fm-3m", "property": "relaxed structure and formation energy", "method": {"name": "r²SCAN", "program": "dft", "known_error": "On magnetic metals in our tests, it missed measured formation enthalpies by 0.08 eV per atom and volumes by 2% on average. Its competing phases and elements may have used any of our builds. Put on one zero, their energies agreed within 0.13 meV per atom in nine of ten, but about one magnetic run in fifty ended in another state."}, "notes": ["A learned potential took the relaxation's first steps, and DFT finished it. No distortion of lower symmetry was looked for, except any that an order of spins or orbitals brings, so the crystal may be unstable against one.", "The hull is built from a list of measured and predicted phases of these elements, in the same method. Most of those were relaxed by a learned potential and then loosely by DFT, which in a few left the potential's cell as it was.", "In our tests the cohesive energies of 22 transition metals missed by 0.4 eV per atom on average, and a compound carries its elements' errors in proportion.", "The states at the Fermi level are averaged over about 0.1 eV.", "A label such as S1 counts that element's sites, in the structure's order.", "Our list of phases has no other structure of this formula, so none was compared."], "caution": "Some of these results are doubtful; see the notes after them.", "structure": {"cell": {"a": 9.94}, "sites": [["Ni", "32f", 0.3737, 0.3737, 0.3737], ["Ru", "4a", 0, 0, 0], ["S", "8c", 0.25, 0.25, 0.25], ["S", "24e", 0.2401, 0, 0]], "relaxed_in": "r²SCAN", "before_relaxation": {"source": "a guess, made by putting other elements into another crystal's structure, and relaxing or resizing it with learned potentials", "space_group": "Fm-3m", "cell": {"a": 9.93}, "sites": [["Ni", "32f", 0.3747, 0.3747, 0.3747], ["Ru", "4a", 0, 0, 0], ["S", "8c", 0.25, 0.25, 0.25], ["S", "24e", 0.239, 0, 0]]}}, "values": {"formation_energy_eV_per_atom": -0.508, "energy_above_hull_meV_per_atom": 0, "cohesive_energy_eV_per_atom": 4.46, "band_gap_eV": 0.0, "states_at_fermi_level_per_eV_per_atom": 0.76, "unenhanced_sommerfeld_coefficient_mJ_per_K2_per_mol_of_atoms": 1.79, "density_g_per_cm3": 5.59, "volume_Å3_per_atom": 14.44, "magnetic_order": "ferromagnetic", "kind_of_order_is_decided_in_this_method": false, "net_moment_μB_per_formula_unit": 2.23, "dimensions_of_bonding": 3, "is_polar": false, "nearest_neighbours_Å": {"Ni–S": 2.13, "Ru–S": 2.39}, "neighbours": {"Ni": "4 S (1 at 2.13 and 3 at 2.22 Å) and 3 Ni at 2.51 Å [NiS₄ tetrahedron]", "Ru": "6 S at 2.39 Å [RuS₆ octahedron]", "S1": "4 Ni at 2.13 Å", "S2": "4 Ni at 2.22 Å and 1 Ru at 2.39 Å"}, "lowest_mixture_of_other_formulas": [{"formula": "Ni3S2", "space_group": "R32", "share_of_atoms": 0.588, "formation_energy_eV_per_atom": -0.432, "structure_is_from": "the Materials Project"}, {"formula": "NiS", "space_group": "P6_3/mmc", "share_of_atoms": 0.235, "formation_energy_eV_per_atom": -0.486}, {"formula": "RuS2", "space_group": "Pa-3", "share_of_atoms": 0.176, "formation_energy_eV_per_atom": -0.703, "structure_is_from": "the Materials Project"}], "energy_above_that_mixture_meV_per_atom": -15}, "notes_on_the_results": {"notes": ["Through its 4 S, Ni shares edges with 3 Ni, and corners with 6 Ni (Ni–S–Ni 106 to 109°) and 3 Ru. Through its 6 S, Ru shares corners with 24 Ni.", "The formation energy is relative to ferromagnetic fcc Ni, hcp Ru and orthorhombic S₈.", "The relaxed crystal is itself among the listed phases, one built by analogy with a form of Co₈RuS₈.", "The magnetic order is undecided, since the lowest states are too close to rank with confidence. DFT often gives a metal weak moments that the real one lacks, so this one's may not be real."]}, "run_times": {"relaxation_and_ground_state": ["The learned potential PET-OMat, first guess at the structure, which DFT may not use (17 atoms): 8 s on 4 vCPUs (Intel Xeon).", "r²SCAN single point, 11 runs (17 atoms): from 8 s (5×5×5 k-mesh, light settings) to 53 s (5×5×5 k-mesh, spin-polarised, light settings) on 4 vCPUs (AMD EPYC), summing to 4.6 min.", "r²SCAN single point, 16 runs (spin-polarised): from 9 s (17 atoms, 7×7×7 k-mesh) to 77 s (34 atoms, 64 k-points, light settings) on 16 vCPUs (AMD EPYC), summing to 7.9 min.", "r²SCAN relaxation (17 atoms, 6×6×6 k-mesh, spin-polarised, 5 steps): 15 s on 16 vCPUs (AMD EPYC).", "r²SCAN single point with band energies (17 atoms, 432 k-points, bands at 45 k-points, spin-polarised): 19 s on 16 vCPUs (AMD EPYC).", "Together these used 2.6 vCPU-hours."]}}